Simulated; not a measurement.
{"formula": "TlOs(SO4)2", "space_group": "C2/m", "property": "Mössbauer parameters", "of": {"nucleus": "189Os"}, "method": {"name": "r²SCAN", "program": "dft", "known_error": "These runs use the DFT code's usual PAW data, as the ground state did."}, "notes": ["The parameters are for atoms at rest. Velocities are for the γ ray of 36.2 keV. The coupling is eQVzz, for the ground level's tabulated quadrupole moment Q of +860 mb (Stone, IAEA, INDC(NDS)-0833, 2021).", "The hyperfine field rests on the calculated magnetic order, leaves out its orbital and dipolar parts, which can be as large, and isn't given as a value. It has hardly been tested at this nucleus, and may be several times off.", "The isomer shift is against a source of ¹⁸⁹Ir, from the density at the nucleus by a straight line that is fitted to the measured shifts of 5 sites. So few sites, none of them in an alloy, make the known error itself unsure, and three of them are complex ions, which we calculated in salts of our own choice. We haven't compared this nucleus's calculated couplings with measured ones.", "Spin–orbit coupling is left out, which can move the gradients at and beside Tl and Os. In our tests it moved some heavy elements' by next to nothing, and Bi's in Bi₂Se₃ by over half.", "The gradients are those of the magnetic state, whose order, uneven filling of the orbitals or slight distortion can give a site a gradient or an asymmetry that the structure's symmetry forbids.", "The gradient at Os depends on how its open d shell is filled, which spin–orbit coupling, left out here, can change. In our tests on four salts of Fe with nearly degenerate d orbitals, the splittings were mostly 1.6 to 3 times too large.", "Where the asymmetry is near 1, the signs and Vzz's axis say little.", "The remaining notes are on the crystal's structure and ground state.", "The magnetic orders were compared without spin–orbit coupling, which is strong on Os, and can change which is lowest.", "r²SCAN can choose the wrong magnetic order, or give one to a crystal that really has none."], "caution": "The crystal's structure or ground state is in some doubt; see the notes after the results.", "structure": {"cell": {"a": 8.133, "b": 5.194, "c": 8.259, "beta": 95.51}, "sites": [["Tl", "2a", 0, 0, 0], ["Os", "2c", 0, 0, 0.5], ["S", "4i", 0.3796, 0, 0.6914], ["O", "4i", 0.255, 0, 0.5504], ["O", "4i", 0.3187, 0, 0.8503], ["O", "8j", 0.0092, 0.2683, 0.3204]], "relaxed_in": "r²SCAN", "starting_structure": "a calculated one from the Alexandria database"}, "values": {"sites": {"Os": {"isomer_shift_mm_per_s": 2.68, "quadrupole_coupling_mm_per_s": -19.76, "Vzz_1e21_V_per_m2": -27.7, "asymmetry": 0.86, "Vzz_axis": "at 68° to its shortest bond (to O)", "contact_hyperfine_field_T": null}}}, "ground_state": {"method": "r²SCAN", "program": "dft", "energy_above_hull_meV_per_atom": 39, "magnetic_order": "antiferromagnetic"}, "notes_on_the_results": {"notes": ["At Os the calculation gives a contact hyperfine field of size 43.7 T.", "By Löwdin's projections in the DFT code, Os's d orbitals hold 6.27 electrons, and dxy + dx²−y² − (dxz + dyz)/2 − dz² is −0.53, with z along the axis of Vzz. These counts move charge from anions to cations, so they compare only between sites with like neighbours, and to about 0.03 electron. A positive imbalance makes Vzz more positive, but uneven p orbitals, which aren't counted, often outweigh it.", "The remaining notes are on the crystal's structure and ground state.", "Without a U, the gap in r²SCAN of a compound with moments on an open d shell can be several times too narrow."]}, "run_times": {"this_property": ["r²SCAN single point with electric field gradients (24 atoms, 128 k-points, spin-polarised): 62 s on 16 vCPUs (Intel Xeon).", "r²SCAN single point (24 atoms, 128 k-points, spin-polarised): 46 s on 16 vCPUs (Intel Xeon).", "Together these used 29 vCPU-minutes."]}}